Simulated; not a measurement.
{"formula": "EuIrGe3", "space_group": "I4mm", "property": "relaxed structure and ground state", "method": {"name": "LDA", "program": "dft", "in_general": "The crystal is relaxed with density functional theory in a plane-wave PAW code, using LDA, the local density approximation, with spin. DFT starts from a learned potential's guess (PET-MAD or PET-OMat) where that lies near the starting structure, and from the starting structure too where the guess goes far. A few collinear magnetic orders are tried wherever a moment survives, and the relaxation keeps the starting symmetry unless such an order lowers it. All this is at 0 K, for perfectly ordered crystals, without zero-point energy, spin–orbit coupling, a Hubbard U or long-range dispersion forces.", "caveats": ["Its PAW files were made for PBE, and in tests two programs' LDA formation energies typically differed by 0.01 eV per atom, and by 0.02 in oxides."]}, "notes": ["Eu's 4f electrons are in the valence. Functionals often place such levels poorly, and we haven't tested LDA on them."], "values": {"volume_Å3_per_atom": 18.76, "density_g_per_cm3": 9.95, "formation_energy_eV_per_atom": -0.675, "band_gap_eV": 0.0, "magnetic_order": "antiferromagnetic", "net_spin_moment_μB_per_formula_unit": 0.0, "largest_atomic_spin_moment_μB": 6.65}, "structure": {"cell": {"a": 4.347, "c": 9.924}, "sites": [["Eu", "2a", 0, 0, 0], ["Ir", "2a", 0, 0, 0.3456], ["Ge", "2a", 0, 0, 0.5828], ["Ge", "4b", 0, 0.5, 0.2394]], "relaxed_in": "LDA", "starting_structure": "a calculated one from the Materials Project", "before_relaxation": {"space_group": "I4mm", "cell": {"a": 4.472, "c": 10.135}, "sites": [["Eu", "2a", 0, 0, 0], ["Ir", "2a", 0, 0, 0.3474], ["Ge", "2a", 0, 0, 0.584], ["Ge", "4b", 0, 0.5, 0.2447]]}}, "notes_on_the_results": {"notes": ["Relaxed EuIrGe₃: space group I4mm, 5 atoms in the primitive cell, 18.76 Å³ per atom, 9.95 g/cm³", "Neighbours: Eu has 12 Ge (4 at 3.18, 4 at 3.22 and 4 at 3.38 Å) and 5 Ir at 3.43 Å. Ir has 5 Ge (1 at 2.35 and 4 at 2.42 Å) and 5 Eu at 3.43 Å. Ge1 has 1 Ir at 2.35 Å, 4 Ge at 2.67 Å and 4 Eu at 3.18 Å. Ge2 has 2 Ir at 2.42 Å (128° apart), 2 Ge at 2.67 Å and 4 Eu (2 at 3.22 and 2 at 3.38 Å) [4 more Ge at 3.07 Å].", "Formation energy: −0.675 eV per atom, from bcc Eu (space group Im-3m, antiferromagnetic in LDA), fcc Ir (space group Fm-3m) and Ge (space group Fd-3m).", "Magnetism: antiferromagnetic, with no net moment. Spins are parallel out to 4.35 Å, and opposed in all of the Eu–Eu pairs at 5.84 Å and in none at 6.15 Å. The spins form alternating (001) layers, 5.0 Å apart. The moments within atomic spheres, whose radii are about 0.4 of each atom's shortest bond and so grow with it, are Eu ±6.65 μB.", "This is the lowest state found from four collinear starts. On the structure relaxed from parallel spins, rougher runs with fewer k-points give the states these energies in meV per Eu, by the share of Eu–Eu pairs that are opposed: this order (none at 4.35 Å and all at 5.84 Å), −6.2; half at 4.35 Å and half at 5.84 Å, −6.0; all at 4.35 Å and half at 5.84 Å, −5.2; parallel, 0. With the full k-points, and relaxed only where that promised a gain, this state lies 6.2 meV per Eu below parallel spins. Relaxing this order promised next to no gain, so its structure is the one to which the parallel start relaxed.", "Band gap (LDA): none, so it is a metal. The density of states at the Fermi level, averaged over about 0.1 eV, is 0.51 per eV per atom."]}, "run_times": {"this_calculation": ["LDA single point, 10 runs (spin-polarised): from 6 s (5 atoms, 128 k-points) to 41 s (10 atoms, 256 k-points, light settings) on 4 vCPUs (Intel Xeon), summing to 3.2 min.", "LDA relaxation (5 atoms, 400 k-points, spin-polarised, 5 steps): 19 s on 4 vCPUs (Intel Xeon).", "LDA single point with band energies (10 atoms, 486 k-points, bands at 126 k-points, spin-polarised): 16 s on 16 vCPUs (AMD EPYC).", "Together these used 18 vCPU-minutes."]}}